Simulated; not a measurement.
{"formula": "InNbO3", "space_group": "R-3", "property": "electronic permittivity and Born charges", "method": {"name": "HSE06 perturbation theory, with the ions held, on the structure from r²SCAN", "program": "dft", "known_error": "In our tests of HSE06 on 19 crystals without moments, the electronic permittivity was typically 2% from the measured one, and at worst 35% too low."}, "notes": ["Those differ slightly, which adds to the error of any difference between the runs, and can by itself fail a check.", "The indices and the reflectance, at normal incidence, hold well below the gap and above the vibrations, and the polarisability is by Clausius and Mossotti's relation. A single permittivity is a mean over directions, and the single index and the reflectance follow from the mean electronic permittivity. The principal indices are listed lowest first, and the birefringence is their spread.", "Tensors have x along a and y in the plane of a and b, and a Born tensor is that of the atom at its site's listed position, with a row for each direction of the field.", "The structure's stability wasn't tested in HSE06.", "The remaining notes are on the crystal's structure and ground state.", "The gap of an oxide of Zn, Cd, In or tetravalent Sn in r²SCAN is often half the real one."], "caution": "Some of these results are doubtful; see the notes after them.", "structure": {"cell": {"a": 5.294, "c": 21.86}, "sites": [["In", "6c", 0, 0, 0.1156], ["Nb", "6c", 0, 0, 0.3419], ["O", "18f", 0.003, 0.375, 0.95]], "relaxed_in": "r²SCAN", "starting_structure": "a calculated one from the Open Quantum Materials Database"}, "values": {"electronic_permittivity": 5.27, "refractive_index": 2.3, "principal_refractive_indices": [2.195, 2.346, 2.346], "birefringence": 0.151, "reflectance_below_the_gap": 0.155, "electronic_polarisability_Å3_per_formula_unit": 12.4, "electronic_permittivity_tensor": [[5.5, 0, 0], [0, 5.5, 0], [0, 0, 4.82]], "born_charges_e": [{"site": "In", "mean": 1.96, "tensor": [[1.72, -0.14, 0], [0.14, 1.72, 0], [0, 0, 2.44]]}, {"site": "Nb", "mean": 6.13, "tensor": [[7.32, 0.33, 0], [-0.33, 7.32, 0], [0, 0, 3.75]]}, {"site": "O", "mean": -2.7, "tensor": [[-3.71, -0.63, 0.83], [-0.5, -2.31, -1.1], [0.68, -1.01, -2.06]]}]}, "ground_state": {"method": "r²SCAN", "program": "dft", "energy_above_hull_meV_per_atom": 61, "magnetic_order": "none"}, "notes_on_the_results": {"notes": ["The field's k-mesh was a little too coarse. So HSE06's response is corrected by two thirds of the change that r²SCAN shows from that mesh to a converged one, since HSE06's electronic permittivity changed by about that share in our tests. Uncorrected, the mean electronic permittivity is 5.23.", "Where the gap without exact exchange is narrow or closed, as it is here, HSE06's electronic permittivity can be far off.", "The remaining notes are on the crystal's structure and ground state.", "The crystal's relaxation moved far from the starting structure."]}, "run_times": {"this_property": ["HSE06 single point (10 atoms, 32 k-points): 10 s on 16 vCPUs (AMD EPYC).", "HSE06 DFPT permittivity and Born charges with their ground state (10 atoms, 32 k-points): 6.1 min on 16 vCPUs (AMD EPYC).", "r²SCAN DFPT permittivity and Born charges with their ground state (10 atoms, 32 k-points): 94 s on 4 vCPUs (AMD EPYC).", "r²SCAN DFPT permittivity and Born charges with their ground state (10 atoms, 81 k-points, further k-points of its own for the field's response): 31 s on 16 vCPUs (AMD EPYC).", "Together these used 1.9 vCPU-hours."]}}